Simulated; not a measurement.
{"formula": "FeNiRh4Ga2", "space_group": "P4/mmm", "property": "relaxed structure and formation energy", "method": {"name": "r²SCAN", "program": "dft", "known_error": "On magnetic metals in our tests, it missed measured formation enthalpies by 0.08 eV per atom and volumes by 2% on average. Its competing phases and elements may have used one too. Put on one zero, their energies agreed within 0.13 meV per atom in nine of ten, but about one magnetic run in fifty ended in another state."}, "notes": ["A learned potential took the relaxation's first steps, and DFT finished it. No distortion of lower symmetry was looked for, except any that an order of spins or orbitals brings, so the crystal may be unstable against one.", "The hull is built from a list of measured and predicted phases of these elements, in the same method. Most of those were relaxed by a learned potential and then loosely by DFT, which in a few left the potential's cell as it was.", "In our tests the cohesive energies of 22 transition metals missed by 0.4 eV per atom on average, and a compound carries its elements' errors in proportion.", "The states at the Fermi level are averaged over about 0.1 eV.", "A label such as Ga1 counts that element's sites, in the structure's order.", "Our list of phases has no other structure of this formula, so none was compared.", "r²SCAN puts the magnetic metals Cr, Fe and Co too low in energy beside many of their compounds, so one that has been made can seem unstable, most of all where that element is among its competing phases. In our tests, the formation energies of CoSb, Co₂P, Zr₂Co, HfCo₂, FeGe, FeSi and Cr₃Si lay about 0.1 to 0.2 eV per atom above measured ones, but those of Pt's alloys with Cr or Fe (CrPt₃, FePt, FePt₃ and Fe₃Pt) lay about as far below.", "r²SCAN can give a metal moments that are too large, or that the real one lacks, and can choose the wrong order."], "values": {"formation_energy_eV_per_atom": -0.49, "energy_above_hull_meV_per_atom": 0, "cohesive_energy_eV_per_atom": 5.08, "band_gap_eV": 0.0, "states_at_fermi_level_per_eV_per_atom": 0.64, "unenhanced_sommerfeld_coefficient_mJ_per_K2_per_mol_of_atoms": 1.5, "density_g_per_cm3": 10.48, "volume_Å3_per_atom": 13.18, "magnetic_order": "ferromagnetic", "kind_of_order_is_decided_in_this_method": true, "net_moment_μB_per_formula_unit": 6.3, "dimensions_of_bonding": 3, "is_polar": false, "nearest_neighbours_Å": {"Fe–Rh": 2.57, "Rh–Ga": 2.57, "Ni–Rh": 2.58}, "neighbours": {"Fe": "8 Rh at 2.57 Å and 6 Ga (4 at 2.97 and 2 at 2.98 Å)", "Ni": "8 Rh at 2.58 Å and 6 Ga (4 at 2.97 and 2 at 2.98 Å)", "Rh": "2 Fe at 2.57 Å, 4 Ga (2 at 2.57 and 2 at 2.58 Å), 2 Ni at 2.58 Å and 6 Rh (5 at 2.97 and 1 at 2.99 Å)", "Ga1": "8 Rh at 2.58 Å, 4 Ni at 2.97 Å and 2 Fe at 2.98 Å", "Ga2": "8 Rh at 2.57 Å, 4 Fe at 2.97 Å and 2 Ni at 2.98 Å"}, "lowest_mixture_of_other_formulas": [{"formula": "Rh2FeGa", "space_group": "Fm-3m", "share_of_atoms": 0.5, "formation_energy_eV_per_atom": -0.548, "structure_is_from": "the Materials Project"}, {"formula": "Rh2NiGa", "space_group": "Fm-3m", "share_of_atoms": 0.5, "formation_energy_eV_per_atom": -0.409, "structure_is_from": "the Materials Project"}], "energy_above_that_mixture_meV_per_atom": -11}, "structure": {"cell": {"a": 4.205, "c": 5.963}, "sites": [["Fe", "1a", 0, 0, 0], ["Ni", "1d", 0.5, 0.5, 0.5], ["Rh", "4i", 0, 0.5, 0.2492], ["Ga", "1b", 0, 0, 0.5], ["Ga", "1c", 0.5, 0.5, 0]], "relaxed_in": "r²SCAN", "before_relaxation": {"source": "a calculated one from the Open Quantum Materials Database", "space_group": "P4/mmm", "cell": {"a": 4.246, "c": 6.002}, "sites": [["Fe", "1a", 0, 0, 0], ["Ni", "1d", 0.5, 0.5, 0.5], ["Rh", "4i", 0, 0.5, 0.2499], ["Ga", "1b", 0, 0, 0.5], ["Ga", "1c", 0.5, 0.5, 0]]}}, "notes_on_the_results": {"notes": ["The formation energy is relative to ferromagnetic bcc Fe, ferromagnetic fcc Ni, fcc Rh and α-Ga."]}, "run_times": {"relaxation_and_ground_state": ["The learned potential PET-OMat, first guess at the structure, which DFT may not use (8 atoms): 9 s on 4 vCPUs (Intel Xeon).", "r²SCAN single point (8 atoms, 96 k-points, spin-polarised): 19 s on 4 vCPUs (AMD EPYC).", "r²SCAN single point (32 atoms, 100 k-points, spin-polarised, light settings): 52 s on 16 vCPUs (AMD EPYC).", "r²SCAN relaxation, 3 runs (spin-polarised): from 13 s (8 atoms, 392 k-points, 5 steps) to 30 s (16 atoms, 196 k-points, 5 steps) on 16 vCPUs (AMD EPYC), summing to 57 s.", "r²SCAN single point, 9 runs: from 11 s (8 atoms, 400 k-points, light settings) to 50 s (16 atoms, 200 k-points, spin-polarised, light settings) on 4 vCPUs (AMD EPYC), summing to 4.5 min.", "r²SCAN single point, 3 runs (16 atoms, spin-polarised): from 22 s (432 k-points) to 30 s (250 k-points, light settings) on 16 vCPUs (AMD EPYC), summing to 80 s.", "r²SCAN single point with band energies (8 atoms, 810 k-points, bands at 207 k-points, spin-polarised): 16 s on 16 vCPUs (AMD EPYC).", "Together these used 74 vCPU-minutes."]}}